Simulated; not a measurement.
{"formula": "RaEu2NiO5", "space_group": "Immm", "property": "electric field gradients and quadrupole couplings", "method": {"name": "r²SCAN+U (U = 2.4 eV on Ni)", "program": "our DFT code", "known_error": "In our tests on 74 crystals, none a known magnet or with a U, 83 quadrupole couplings lay typically 10% from the measured ones, but small ones can be far off, and in four salts with nearly degenerate d orbitals Fe's Mössbauer splittings were mostly 1.6 to 3 times too large."}, "notes": ["The gradients are for atoms at rest. Vzz is the tensor's principal value of largest size. A coupling is the size of eQVzz/h, for the isotope's tabulated quadrupole moment Q (Stone, IAEA, INDC(NDS)-0833, 2021). A site's number counts its element's sites in the structure's order.", "Spin–orbit coupling is left out, which can move the gradients at and beside Eu. In our tests it moved some heavy elements' by next to nothing, and Bi's in Bi₂Se₃ by over half.", "The gradient at Ni is less sure than the known error says. In our repeats of gradients over 0.3 × 10²¹ V/m² that passed our other checks, our DFT code's and VASP's sizes differed by over a quarter at 17 of 48 sites of Ni and 12 of 44 of Ir, against 4% of all others.", "We haven't compared a gradient at Ra with measurement, so the known error doesn't cover it.", "The gradients are those of the magnetic state, whose order, uneven filling of the orbitals or slight distortion can give a site a gradient or an asymmetry that the structure's symmetry forbids. Where it makes a site's atoms differ, the largest is given. An NQR line leaves out the hyperfine field of that order, which would split it.", "The remaining notes are on the crystal's structure and ground state.", "Nearly all the compounds of Ra from which the hull is built are copies of like elements' compounds, so a missing competing phase is likelier than usual.", "r²SCAN puts Eu's filled 4f levels too high, which narrows the gap of a compound of divalent Eu or closes it, and its volume can be 5% too small. It also binds trivalent Eu too weakly, by about 0.6 eV for each Eu atom beyond its usual error, in our test against measurement.", "Beside the open 4f shell of trivalent Ce, Eu or Yb, the gap in r²SCAN+U usually opens at the 4f levels, and was 4 to 8 times too narrow in our tests on five oxides.", "r²SCAN+U can choose the wrong magnetic order, or give one to a crystal that really has none."], "caution": "Some of these results are doubtful; see the notes after them.", "values": {"sites": {"Ra": {"Vzz_1e21_V_per_m2": -26.0, "asymmetry": 0.92}, "Eu": {"Vzz_1e21_V_per_m2": null}, "Ni": {"Vzz_1e21_V_per_m2": -10.7, "asymmetry": 0.03, "isotope": "61Ni", "quadrupole_coupling_size_MHz": 41.8, "highest_NQR_line_MHz": 20.9}, "O1": {"Vzz_1e21_V_per_m2": 6.03, "asymmetry": 0.46, "Vzz_axis": "along a (towards a neighbouring Ni)", "isotope": "17O", "quadrupole_coupling_size_MHz": 3.73, "highest_NQR_line_MHz": 1.08}, "O2": {"Vzz_1e21_V_per_m2": 2.07, "asymmetry": 0.08, "Vzz_axis": "at 16° to its shortest bond (to Ni)", "isotope": "17O", "quadrupole_coupling_size_MHz": 1.28, "highest_NQR_line_MHz": 0.385}}}, "structure": {"cell": {"a": 3.839, "b": 5.908, "c": 11.525}, "sites": [["Ra", "2a", 0, 0, 0], ["Eu", "4j", 0.5, 0, 0.2972], ["Ni", "2c", 0.5, 0.5, 0], ["O", "2d", 0.5, 0, 0.5], ["O", "8l", 0, 0.2373, 0.3532]], "relaxed_in": "r²SCAN+U (U = 2.4 eV on Ni)", "starting_structure": "a guess, made by putting other elements into another crystal's structure, with its cell estimated from like compounds, by learned potentials and a fit to DFT's volumes"}, "ground_state": {"method": "r²SCAN+U", "program": "our DFT code", "energy_above_hull_meV_per_atom": 0, "magnetic_order": "antiferromagnetic"}, "notes_on_the_results": {"notes": ["In 10²¹ V/m², Vzz comes out as −10.9 (asymmetry 0.28) at Eu. That isn't given as a value, since the f shell isn't half full, and this calculation can't be relied on for which of its orbitals are filled.", "By Löwdin's projections, O1's p orbital along the axis of Vzz holds 1.64 electrons, and the two across it 1.72 each on average; O2's p orbital along the axis of Vzz holds 1.64 electrons, and the two across it 1.67 each on average. These counts move charge from anions to cations, so they compare only between sites with like neighbours, and to about 0.03 electron. In our tests an imbalance of under 0.2 electron followed the gradient poorly.", "Where the asymmetry is near 1, Vzz's sign and axis say little.", "The remaining notes are on the crystal's structure and ground state.", "Its Eu has a moment of about 6 μB, which marks it as trivalent, or nearly so. The real trivalent ion has no moment in its ground state, since its orbital moment, which is left out here, cancels its spin. r²SCAN+U also puts its one empty majority-spin 4f level at or just above the Fermi level, which closes any real gap or makes it far too narrow.", "The electrons with a U may settle in several states, and this is the lowest that a search found in this cell."]}, "run_times": {"this_property": ["Our DFT code, r²SCAN+U single point with electric field gradients (18 atoms, 240 k-points, spin-polarised): 2.5 min on 16 vCPUs (Intel Xeon).", "Our DFT code, r²SCAN+U single point (18 atoms, 240 k-points, spin-polarised): 2.3 min on 16 vCPUs (Intel Xeon).", "Together these used 77 vCPU-minutes."]}}